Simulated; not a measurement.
{"formula": "Er3Ga5O12", "space_group": "Ia-3d", "property": "electric field gradients and quadrupole couplings", "method": {"name": "r²SCAN", "program": "our DFT code", "known_error": "In our tests on 74 crystals, 83 quadrupole couplings of various elements lay typically 10% from the measured ones, and within 25% four times in five, though small ones can be far off."}, "notes": ["The gradients are for atoms at rest. Vzz is the tensor's principal value of largest size. A coupling is the size of eQVzz/h, for the isotope's tabulated quadrupole moment Q (Stone, IAEA, INDC(NDS)-0833, 2021). A site's number counts its element's sites in the structure's order.", "Any hyperfine field from the 4f moments of Er is left out.", "The remaining notes are on the crystal's structure and ground state.", "Er is calculated as trivalent, with its 4f electrons held in the core, so their moment and levels are left out. Its PAW file is pslibrary's, regenerated with an added f projector that was set by agreement with VASP.", "The gap in r²SCAN is usually too narrow, but the 4f levels that are left out, above all Pr's and Tb's, can really lie inside a wide gap, and make the real one narrower still."], "caution": "Some of these results are doubtful; see the notes after them.", "structure": {"cell": {"a": 12.203}, "sites": [["Er", "24c", 0.125, 0, 0.25], ["Ga", "16a", 0, 0, 0], ["Ga", "24d", 0.375, 0, 0.25], ["O", "96h", 0.0269, 0.0565, 0.6503]], "relaxed_in": "r²SCAN", "starting_structure": "a measured one from the Crystallography Open Database"}, "values": {"sites": {"Er": {"Vzz_1e21_V_per_m2": null}, "Ga1": {"Vzz_1e21_V_per_m2": -1.5, "asymmetry": 0.0, "Vzz_axis": "along ⟨111⟩", "isotope": "69Ga", "quadrupole_coupling_size_MHz": 6.18, "highest_NQR_line_MHz": 3.09}, "Ga2": {"Vzz_1e21_V_per_m2": -4.41, "asymmetry": 0.0, "Vzz_axis": "along ⟨100⟩", "isotope": "69Ga", "quadrupole_coupling_size_MHz": 18.2, "highest_NQR_line_MHz": 9.12}, "O": {"Vzz_1e21_V_per_m2": 5.68, "asymmetry": 0.66, "isotope": "17O", "quadrupole_coupling_size_MHz": 3.51, "highest_NQR_line_MHz": 0.984}}}, "ground_state": {"method": "r²SCAN", "program": "our DFT code", "energy_above_hull_meV_per_atom": 0, "magnetic_order_without_4f_moments": "none"}, "notes_on_the_results": {"notes": ["In 10²¹ V/m², Vzz comes out as +8.51 (asymmetry 0.82) at Er. That isn't given as a value, since the 4f electrons are frozen as a round shell, which leaves out their own gradient.", "By Löwdin's projections, Ga1's p orbital along the axis of Vzz holds 0.45 electrons, and the two across it 0.43 each on average; Ga2's p orbital along the axis of Vzz holds 0.47 electrons, and the two across it 0.42 each on average. These counts move charge from anions to cations, so they compare only between sites with like neighbours, and to about 0.03 electron. In our tests an imbalance of under 0.2 electron followed the gradient poorly.", "Where the asymmetry is near 1, Vzz's sign and axis say little."]}, "run_times": {"this_property": ["Our DFT code, r²SCAN single point with electric field gradients (80 atoms, 4×4×4 k-mesh): 38 s on 16 vCPUs (Intel Xeon).", "Our DFT code, r²SCAN single point (80 atoms, 4×4×4 k-mesh): 63 s on 16 vCPUs (Intel Xeon).", "Together these used 27 vCPU-minutes."]}}